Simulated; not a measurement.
{"formula": "La2Pt4Sn3Bi", "space_group": "P-4m2", "property": "electric field gradients and quadrupole couplings", "method": {"name": "r²SCAN", "program": "dft", "known_error": "These runs use's own PAW data, which differ from the ground state's."}, "notes": ["Spin–orbit coupling is left out, which can move the gradients at and beside Pt, Sn and Bi. In our tests it moved some heavy elements' by next to nothing, and Bi's in Bi₂Se₃ by over half."], "values": {"sites": {"La": {"Vzz_1e21_V_per_m2": 3.9, "asymmetry": 0.71, "isotope": "139La", "quadrupole_coupling_size_MHz": 19.4, "highest_NQR_line_MHz": 3.94}, "Pt1": {"Vzz_1e21_V_per_m2": -3.99, "asymmetry": 0.0}, "Pt2": {"Vzz_1e21_V_per_m2": -3.6, "asymmetry": 0.0}, "Pt3": {"Vzz_1e21_V_per_m2": 6.64, "asymmetry": 0.31}, "Sn1": {"Vzz_1e21_V_per_m2": -10.5, "asymmetry": 0.0}, "Sn2": {"Vzz_1e21_V_per_m2": -2.09, "asymmetry": 0.31}, "Bi": {"Vzz_1e21_V_per_m2": -27.3, "asymmetry": 0.0, "Vzz_axis": "along c", "isotope": "209Bi", "quadrupole_coupling_size_MHz": 279, "highest_NQR_line_MHz": 46.5}}}, "structure": {"cell": {"a": 4.691, "c": 10.64}, "sites": [["La", "2g", 0, 0.5, 0.2339], ["Pt", "1a", 0, 0, 0], ["Pt", "1b", 0.5, 0.5, 0], ["Pt", "2g", 0, 0.5, 0.6338], ["Sn", "1c", 0.5, 0.5, 0.5], ["Sn", "2g", 0, 0.5, 0.8779], ["Bi", "1d", 0, 0, 0.5]], "relaxed_in": "r²SCAN", "starting_structure": "a calculated one from the Alexandria database"}, "ground_state": {"method": "r²SCAN", "program": "dft", "energy_above_hull_meV_per_atom": 78, "magnetic_order": "none"}, "notes_on_the_results": {"notes": ["The gradients are for atoms at rest. Vzz is the tensor's principal value of largest size. A coupling is the size of eQVzz/h, for the isotope's tabulated quadrupole moment Q (Stone, IAEA, INDC(NDS)-0833, 2021, and for Bi arXiv:2503.19488). A site's number counts its element's sites in the structure's order.", "By Löwdin's projections in the DFT code, Bi's p orbital along the axis of Vzz holds 1.19 electrons, and the two across it 1.02 each on average. These counts move charge from anions to cations, so they compare only between sites with like neighbours, and to about 0.03 electron. In our tests an imbalance of under 0.2 electron followed the gradient poorly.", "The gradient at Pt1, Pt2 and Pt3 is what is left of large parts that cancel.", "At La, Pt1, Pt2, Pt3, Sn1 and Sn2, a coarser mesh of k-points may change the gradient by up to a quarter, or by 0.04 × 10²¹ V/m² where it is small.", "We haven't compared a gradient at Pt1, Pt2 and Pt3 with measurement, so the known error doesn't cover it."]}, "run_times": {"this_property": ["r²SCAN single point with electric field gradients (10 atoms, 1,690 k-points): 2.5 min on 4 vCPUs (Intel Xeon).", "r²SCAN single point with electric field gradients on a coarser k-mesh as a check (10 atoms, 784 k-points): 1.8 min on 4 vCPUs (Intel Xeon).", "r²SCAN single point (10 atoms, 384 k-points): 68 s on 4 vCPUs (Intel Xeon).", "Together these used 22 vCPU-minutes."]}}